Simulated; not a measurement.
{"formula": "Sr2BiRuO6", "space_group": "P2_1/c", "property": "magnetic ground state among collinear orders", "method": {"name": "r²SCAN", "program": "dft", "known_error": "On insulators without a U in our tests, it told rightly whether a magnet has a net moment or is an antiferromagnet in 124 of 135, missed measured ordered moments by 0.4 μB on average, and gave an order to 9 of 22 that really have none. Its competing phases and elements may have used one too. Put on one zero, their energies agreed within 0.13 meV per atom in nine of ten, but about one magnetic run in fifty ended in another state."}, "notes": ["The moments are spins alone, and a site's is that within a sphere whose radius is about 0.4 of its atom's shortest bond. That holds only a third to three quarters of a 4d or 5d ion's spin.", "A label such as O1 counts that element's sites, in the structure's order.", "The values with spin–orbit coupling rest on a further run, with no atom moved and the spins started along c. All the others leave it out.", "With spin–orbit coupling a gap in r²SCAN is usually too narrow, so it needn't be nearer the real one than the gap without.", "The magnetic orders were compared without spin–orbit coupling, which is strong on Ru, and can change which is lowest."], "caution": "Some of these results are doubtful; see the notes after them.", "structure": {"cell": {"a": 5.797, "b": 5.945, "c": 10.06, "beta": 124.72}, "sites": [["Sr", "4e", 0.2617, 0.0471, 0.7498], ["Bi", "2a", 0, 0, 0], ["Ru", "2d", 0.5, 0, 0.5], ["O", "4e", 0.1831, 0.0313, 0.272], ["O", "4e", 0.2699, 0.6868, 0.0436], ["O", "4e", 0.369, 0.2277, 0.051]], "relaxed_in": "r²SCAN", "starting_structure": "a calculated one from the Alexandria database"}, "values": {"magnetic_order": "antiferromagnetic", "kind_of_order_is_decided_in_this_method": true, "net_moment_μB_per_formula_unit": 0.0, "site_moments_μB": {"Ru": [1.61, -1.61], "O1": [0.1, -0.1], "O2": [0.11, -0.11], "O3": [0.1, -0.1]}, "with_spin_orbit": {"sizes_of_spin_moments_μB": {"Ru": 1.6}}, "without_it_on_the_same_k_points": {"sizes_of_spin_moments_μB": {"Ru": 1.61}}, "list_of_orders": [{"order": "the ground state's order (spins opposed in none of the Ru–Ru pairs at 5.80 Å, all at 5.84 Å and none at 5.94 Å)", "energy_meV_per_magnetic_atom": -24}, {"order": "spins opposed in all of the Ru–Ru pairs at 5.80 Å, half at 5.84 Å and all at 5.94 Å", "energy_meV_per_magnetic_atom": -24}, {"order": "spins opposed in all of the Ru–Ru pairs at 5.80 Å, all at 5.84 Å and none at 5.94 Å", "energy_meV_per_magnetic_atom": -22}, {"order": "spins opposed in none of the Ru–Ru pairs at 5.80 Å, half at 5.84 Å and all at 5.94 Å", "energy_meV_per_magnetic_atom": -20}, {"order": "parallel spins", "energy_meV_per_magnetic_atom": 0}]}, "ground_state": {"method": "r²SCAN", "program": "dft", "energy_above_hull_meV_per_atom": 23}, "notes_on_the_results": {"notes": ["By their coarse meshes of k-points, the list's energies can be several meV off.", "Spins are parallel out to 5.80 Å, and opposed in all of the Ru–Ru pairs at 5.84 Å and in all at 5.88 Å. The spins form alternating (001) layers, 4.1 Å apart.", "This is the lowest state found from nine collinear starts. The list's distances and energies, per Ru, are from rougher runs with fewer k-points, on the structure relaxed from parallel spins. With the full k-points, and relaxed only where that promised a gain, this state lies 24 meV per Ru below parallel spins. Relaxing this order promised next to no gain, so its structure is the one to which the parallel start relaxed. The list leaves out further states, from −19.6 up.", "Without a U, the gap in r²SCAN of a compound with moments on an open d shell can be several times too narrow."]}}